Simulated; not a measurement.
{"formula": "V3Cr2Ga3", "space_group": "Imm2", "property": "orbital make-up of the electronic states", "method": {"name": "r²SCAN, with Löwdin's projections of the states", "program": "our DFT code", "known_error": "In our tests on 61 crystals, our DFT code and VASP agreed within 0.05 eV on a centre and 1 point on a share nine times in ten, but another choice of orbitals often changes a share by 10 to 60% of itself, and typically moves a centre by 0.1 eV, or by 0.3 for an early metal's d and 0.7 for a metal's p."}, "notes": ["Our DFT code projects the states on free atoms' orbitals, made orthogonal by Löwdin's method, and our own script averages over energy, so counts and shares are approximate.", "A shell's centre is the mean energy of the middle 80% of its filled states, over all its element's atoms, and its marks are the means around their 10% and 90% points. Its count includes its share of the bonds, so a formally empty shell has one too.", "Energies are from the Fermi level, and states are counted down to −17 eV. A shell may have gaps between its marks, so its centre is a mean and needn't be a level. Weight in a distant band can pull a mark far out, and the centre too.", "Densities of states are of both spins, and are converged to about 5%, except beside narrow peaks and in dips. Those at the Fermi level are averaged over about 0.1 eV, so beside a steep edge they take in its tail.", "The rest of the states lies in shells that aren't named, such as most elements' outer s, or in no orbital, as between the atoms. Most metals' empty p shells aren't projected on, so their neighbours' counts and shares take in part of that weight.", "The remaining notes are on the crystal's structure and ground state.", "r²SCAN puts the magnetic metals Cr, Fe and Co too low in energy beside many of their compounds, so one that has been made can seem unstable, most of all where that element is among its competing phases.", "r²SCAN can give a metal moments that are too large, or that the real one lacks, and can choose the wrong order.", "r²SCAN's large moments on V made several metals' volumes over 5% too large in our tests."], "values": {"filled_shells": {"V 3d": {"electrons_per_atom": 4.0, "centre_eV": -1.58, "lower_mark_eV": -4.2, "upper_mark_eV": -0.3}, "Cr 3d": {"electrons_per_atom": 5.1, "centre_eV": -2.24, "lower_mark_eV": -3.8, "upper_mark_eV": -1.0}, "Ga 4s": {"electrons_per_atom": 1.1, "centre_eV": -7.15, "lower_mark_eV": -9.3, "upper_mark_eV": -3.5}, "Ga 4p": {"electrons_per_atom": 2.5, "centre_eV": -3.31, "lower_mark_eV": -7.0, "upper_mark_eV": -1.1}}, "states_at_the_fermi_level_per_eV_per_atom": 0.43, "mean_states_per_eV_per_atom_in_ranges_from_the_fermi_level": {"−1.5 to 0 eV": 0.82, "−0.3 to 0 eV": 0.57, "0 to 0.3 eV": 0.34, "0 to 1.5 eV": 0.75}, "shares_at_the_fermi_level_percent": {"V 3d": 69, "Cr 3d": 17, "Ga 4p": 8, "Ga 4s": 1, "the rest": 5}, "states_at_the_fermi_level_per_eV_per_atom_of_its_element": {"V 3d": 0.79, "Cr 3d": 0.3, "Ga 4s": 0.007, "Ga 4p": 0.094}}, "structure": {"cell": {"a": 3.149, "b": 4.237, "c": 16.96}, "sites": [["V", "2a", 0, 0, 0], ["V", "2a", 0, 0, 0.2497], ["V", "2b", 0, 0.5, 0.111], ["Cr", "2b", 0, 0.5, 0.3793], ["Cr", "2b", 0, 0.5, 0.8621], ["Ga", "2a", 0, 0, 0.4831], ["Ga", "2a", 0, 0, 0.7515], ["Ga", "2b", 0, 0.5, 0.6257]], "relaxed_in": "r²SCAN", "starting_structure": "a calculated one from the Alexandria database"}, "ground_state": {"method": "r²SCAN", "program": "our DFT code", "energy_above_hull_meV_per_atom": 84, "magnetic_order": "ferrimagnetic"}, "notes_on_the_results": {"notes": ["Within 1.5 eV of the Fermi level the density of states, per eV and atom and averaged over about 0.1 eV, is highest (1.34) at the upper end of that range. Within 1.5 eV of the Fermi level it is lowest (0.34) at +0.20 eV.", "The remaining notes are on the crystal's structure and ground state.", "The crystal's relaxation began in space group C2/m with 8 atoms in the primitive cell, and didn't keep that symmetry."]}, "run_times": {"this_property": ["Our DFT code, r²SCAN single point with density of states (8 atoms, 11×11×11 k-mesh, 21×21×21 k-mesh for the density of states, spin-polarised): 3.2 min on 16 vCPUs (AMD EPYC)."]}}